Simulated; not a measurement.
{"series": "Loss of X from BEtX2 as a radical, in the gas", "what_changes": "the ligand X", "about": "These values are gathered from the members' own records, and the series may have further members that aren't given here. A pair of members is compared in the methods that have both. The methods disagree on it if two put it in opposite orders, each by more than any stated margin, and it's otherwise too close to tell if one is within that margin. Signs are counted likewise. A percentage is null where the mean size is within the margin. Agreement between methods doesn't show that they're right.", "quantities": [{"quantity": "the reaction's enthalpy at 298 K, in kJ/mol", "methods_and_checks": ["Single points, in Gaussian bases, on PBE0-D3(BJ) structures, with shared vibrational and spin–orbit terms. CCSD(T) is in a triple-zeta basis, with MP2's correction to quadruple zeta. A member may never have been made. The check that follows covers only the members that are marked as within it. On 36 measured main-group bond enthalpies (nearly all to H, halogens or alkyls, and none of them to Ga or In), ωB97M-V is off by a mean of 10 kJ/mol (3.1%), and passes the marks that were set beforehand."], "members": [{"member": "BH2Et (X = H)", "ωB97M-V": 438.8, "PBE0-D3(BJ)": 417.2, "r²SCAN-D4": 414.6, "ωB97M(2)": 435.9, "CCSD(T)": 434.2}, {"member": "BMe2Et (X = Me)", "ωB97M-V": 439.6, "PBE0-D3(BJ)": 420.6, "r²SCAN-D4": 400.3, "ωB97M(2)": 437.3, "CCSD(T)": 428.8}, {"member": "BEtCl2 (X = Cl)", "ωB97M-V": 517.5, "PBE0-D3(BJ)": 501.9, "r²SCAN-D4": 495.7, "ωB97M(2)": 511.6, "CCSD(T)": 502.9}], "agreement": {"margin": 4.0, "all methods": {"on_each_member's_sign": {"agree": 3, "disagree": 0}, "on_each_pair's_order": {"agree": 2, "disagree": 0, "too_close_to_tell": 1}}, "PBE0-D3(BJ) against ωB97M-V": {"on_each_member's_sign": {"agree": 3, "disagree": 0}, "on_each_pair's_order": {"agree": 2, "disagree": 0, "too_close_to_tell": 1}, "mean_difference": -18.7, "mean_absolute_difference_as_percent_of_the_mean_size": 4.0, "mean_absolute_difference_in_changes_between_members_as_percent_of_their_mean_size": 7.6}, "r²SCAN-D4 against ωB97M-V": {"on_each_member's_sign": {"agree": 3, "disagree": 0}, "on_each_pair's_order": {"agree": 2, "disagree": 0, "too_close_to_tell": 1}, "mean_difference": -28.4, "mean_absolute_difference_as_percent_of_the_mean_size": 6.1, "mean_absolute_difference_in_changes_between_members_as_percent_of_their_mean_size": 22.2}, "ωB97M(2) against ωB97M-V": {"on_each_member's_sign": {"agree": 3, "disagree": 0}, "on_each_pair's_order": {"agree": 2, "disagree": 0, "too_close_to_tell": 1}, "mean_difference": -3.7, "mean_absolute_difference_as_percent_of_the_mean_size": 0.8, "mean_absolute_difference_in_changes_between_members_as_percent_of_their_mean_size": 4.6}, "CCSD(T) against ωB97M-V": {"on_each_member's_sign": {"agree": 3, "disagree": 0}, "on_each_pair's_order": {"agree": 2, "disagree": 0, "too_close_to_tell": 1}, "mean_difference": -10.0, "mean_absolute_difference_as_percent_of_the_mean_size": 2.1, "mean_absolute_difference_in_changes_between_members_as_percent_of_their_mean_size": 12.7}}}, {"quantity": "the length of the bond that breaks, in Å", "methods_and_checks": ["Relaxed in PBE0-D3(BJ), in the DFT code. On 33 measured gas-phase bond lengths, PBE0-D3(BJ) is off by a mean of 0.009 Å (0.5%), and passes the marks that were set beforehand."], "members": [{"member": "BH2Et (X = H)", "PBE0-D3(BJ)": 1.199}, {"member": "BMe2Et (X = Me)", "PBE0-D3(BJ)": 1.568}, {"member": "BEtCl2 (X = Cl)", "PBE0-D3(BJ)": 1.754}]}]}